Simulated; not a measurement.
{"formula": "Mg30ZnVO32", "space_group": "P4/mmm", "property": "band gap", "method": {"name": "HSE06, without phonons or spin–orbit coupling", "program": "dft", "known_error": "In our tests on seven magnetic oxides of Ti or V, HSE06's gap was 0.9 to 2.2 eV wider than the measured one."}, "notes": ["Whether the gap is direct is left open, since the calculated cell is nearly 32 copies of a smaller one, whose bands it folds together.", "Excitations within a partly filled d shell can absorb light far below this gap.", "The remaining notes are on the crystal's structure and ground state.", "r²SCAN+U can choose the wrong magnetic order, or give one to a crystal that really has none."], "caution": "The crystal's structure or ground state is in some doubt; see the notes after the results.", "structure": {"cell": {"a": 8.423, "c": 8.423}, "sites": [["Mg", "1a", 0, 0, 0], ["Mg", "1c", 0.5, 0.5, 0], ["Mg", "2e", 0, 0.5, 0.5], ["Mg", "2f", 0, 0.5, 0], ["Mg", "4j", 0.2499, 0.2499, 0], ["Mg", "4k", 0.2495, 0.2495, 0.5], ["Mg", "8s", 0.2499, 0, 0.25], ["Mg", "8t", 0.2495, 0.5, 0.2496], ["Zn", "1b", 0, 0, 0.5], ["V", "1d", 0.5, 0.5, 0.5], ["O", "2g", 0, 0, 0.247], ["O", "2h", 0.5, 0.5, 0.2455], ["O", "4i", 0, 0.5, 0.2494], ["O", "4l", 0.25, 0, 0], ["O", "4m", 0.2523, 0, 0.5], ["O", "4n", 0.2496, 0.5, 0], ["O", "4o", 0.2456, 0.5, 0.5], ["O", "8r", 0.25, 0.25, 0.2504]], "relaxed_in": "r²SCAN+U (U = 1 eV on V)", "starting_structure": "a calculated one from the Materials Project"}, "values": {"band_gap_eV": 3.16, "gap_type": null, "least_direct_gap_eV": null, "sizes_of_the_largest_moments_within_atomic_spheres_μB": {"V": 2.23}}, "ground_state": {"method": "r²SCAN+U", "program": "dft", "energy_above_hull_meV_per_atom": 13, "band_gap_eV": 2.45, "magnetic_order": "ferromagnetic", "kind_of_order_is_decided_in_this_method": false}, "notes_on_the_results": {"notes": ["The remaining notes are on the crystal's structure and ground state.", "The magnetic order is undecided, since the lowest states are too close to rank with confidence. The spins lie 8.4 Å or more apart and hardly couple, so they would be paramagnetic at all but the lowest temperatures."]}, "run_times": {"this_property": ["HSE06 single point with band energies (64 atoms, 8 k-points, bands at 4 k-points, spin-polarised): 91 s on 32 vCPUs (Intel Xeon)."]}}